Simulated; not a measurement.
{"formula": "Ag2AuAsS4", "space_group": "I-4", "property": "orbital make-up of the electronic states", "method": {"name": "r²SCAN, with Löwdin's projections of the states", "program": "our DFT code", "known_error": "In our tests on 61 crystals, our DFT code and VASP agreed within 0.05 eV on a centre and 1 point on a share nine times in ten, but another choice of orbitals often changes a share by 10 to 60% of itself, and typically moves a centre by 0.1 eV, or by 0.3 for an early metal's d and 0.7 for a metal's p."}, "notes": ["Our DFT code projects the states on free atoms' orbitals, made orthogonal by Löwdin's method, and our own script averages over energy, so counts and shares are approximate.", "A shell's centre is the mean energy of the middle 80% of its filled states, over all its element's atoms, and its marks are the means around their 10% and 90% points. Its count includes its share of the bonds, so a formally empty shell has one too.", "Energies are from the valence-band top, and states are counted down to −12 eV, or −17 for As 4s, As 4p and S 3p. A shell may have gaps between its marks, so its centre is a mean and needn't be a level. Weight in a distant band can pull a mark far out, and the centre too.", "The shares of the highest filled and the lowest empty state are means over any states that are degenerate with them. Those within 0.3 eV can differ, since a flatter band nearby can outweigh that state.", "These states are calculated without spin–orbit coupling, which would split Au 5d, and could mix or swap the make-up of the band edges.", "The remaining notes are on the crystal's structure and ground state.", "The ground state's two gaps alone don't show whether spin–orbit coupling has inverted the bands.", "r²SCAN puts Cu's and Ag's filled d levels too high, so such a compound's gap is typically 0.6 to 1.1 eV too narrow, and can close."], "caution": "Some of these results are doubtful; see the notes after them.", "values": {"filled_shells": {"Ag 4d": {"electrons_per_atom": 9.8, "centre_eV": -3.4, "lower_mark_eV": -4.7, "upper_mark_eV": -1.7}, "Au 5d": {"electrons_per_atom": 9.7, "centre_eV": -3.26, "lower_mark_eV": -5.1, "upper_mark_eV": -0.9}, "As 4s": {"electrons_per_atom": 1.5, "centre_eV": -13.35, "lower_mark_eV": -16.1, "upper_mark_eV": -7.6}, "As 4p": {"electrons_per_atom": 2.7, "centre_eV": null, "lower_mark_eV": null, "upper_mark_eV": -2.4}, "S 3p": {"electrons_per_atom": 4.7, "centre_eV": -3.61, "lower_mark_eV": -6.4, "upper_mark_eV": -0.6}}, "shares_within_0.3_eV_of_the_valence_band_top_percent": {"S 3p": 62, "Au 5d": 17, "Ag 4d": 16, "As 4p": 1, "the rest": 4}, "shares_within_0.3_eV_of_the_conduction_band_bottom_percent": {"S 3p": 36, "As 4s": 13, "Ag 4d": 4, "Au 5d": 3, "the rest": 44}, "shares_of_the_highest_filled_state_percent": {"S 3p": 62, "Au 5d": 20, "Ag 4d": 15, "the rest": 3}, "shares_of_the_lowest_empty_state_percent": {"S 3p": 25, "As 4s": 15, "Ag 4d": 2, "Au 5d": 2, "the rest": 56}}, "structure": {"cell": {"a": 5.722, "c": 11.01}, "sites": [["Ag", "2a", 0, 0, 0], ["Ag", "2c", 0, 0.5, 0.25], ["Au", "2b", 0, 0, 0.5], ["As", "2d", 0, 0.5, 0.75], ["S", "8g", 0.2195, 0.2724, 0.6335]], "relaxed_in": "r²SCAN", "starting_structure": "a calculated one from the Alexandria database"}, "ground_state": {"method": "r²SCAN", "program": "our DFT code", "energy_above_hull_meV_per_atom": 93, "magnetic_order": "none"}, "notes_on_the_results": {"notes": ["Part of As 4p lies far down, among the s bands, which pull its lower mark down to −13.7 eV, and can pull its centre too, which comes out at −7.26 eV, so neither is given as a value.", "At the conduction-band bottom the band is so light that few k-points lie near it, so the shares within 0.3 eV of it may be off by 10 points.", "The rest of the states lies in shells that aren't named, such as most elements' outer s, or in no orbital, as between the atoms. At the conduction-band bottom it is so large that the named shells are a poor description. Most metals' empty p shells aren't projected on, so their neighbours' counts and shares take in part of that weight."]}, "run_times": {"this_property": ["Our DFT code, r²SCAN single point with density of states (8 atoms, 6×6×6 k-mesh, 11×11×11 k-mesh for the density of states): 23 s on 16 vCPUs (AMD EPYC)."]}}